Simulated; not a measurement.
{"formula": "RbK3Au2Bi2", "space_group": "Pm", "property": "Bader charges", "method": {"name": "r²SCAN+rVV10, with Bader's analysis of the density", "program": "our DFT code", "known_error": "In our tests on over 100 crystals, our DFT code's and VASP's mean charges of an element differed by 0.01 e in the median, and by about 0.3 e at most, in perchlorates, where our DFT code's match a calculation with all the electrons."}, "notes": ["A Bader charge is not an oxidation state: in a salt it's usually smaller, and in an alloy it also counts how the atoms share the space.", "Our own script averages the atoms' charges, and gives any maximum of the density on a bond between two like atoms of a non-metal or metalloid to those atoms.", "The values leave out spin–orbit coupling.", "The remaining notes are on the crystal's structure and ground state.", "Without spin–orbit coupling, the gap in r²SCAN+rVV10 of a compound of Pb, Bi or Po can be far wider than the real one, as it is in PbTe and Bi₂Te₃.", "With spin–orbit coupling a gap in r²SCAN+rVV10 is usually too narrow, so it needn't be nearer the real one than the gap without."], "structure": {"cell": {"a": 6.467, "b": 6.666, "c": 6.852, "beta": 107.37}, "sites": [["Rb", "1a", 0, 0, 0], ["K", "1a", 0.3486, 0, 0.6732], ["K", "1b", 0.6631, 0.5, 0.6196], ["K", "1b", 1.0147, 0.5, 0.2912], ["Au", "2c", 0.5136, 0.2555, 0.1447], ["Bi", "1a", 0.7695, 0, 0.4291], ["Bi", "1b", 0.2392, 0.5, 0.8603]], "relaxed_in": "r²SCAN+rVV10", "starting_structure": "a calculated one from the Open Quantum Materials Database"}, "values": {"mean_charges_e": {"Rb": 0.72, "K": 0.75, "Au": -0.7, "Bi": -0.79}, "mean_basin_volumes_Å3": {"Rb": 30.5, "K": 24.4, "Au": 37.5, "Bi": 51.6}}, "ground_state": {"method": "r²SCAN+rVV10", "program": "our DFT code", "energy_above_hull_meV_per_atom": 3, "magnetic_order": "none"}, "run_times": {"this_property": ["Our DFT code, r²SCAN+rVV10 single point with Bader charges (8 atoms, 150 k-points): 59 s on 4 vCPUs (Intel Xeon)."]}}